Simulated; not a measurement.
{"formula": "LiTlNd2Mo4O16", "space_group": "C2/c", "property": "point defect", "of": {"defect": "Dy on Nd's site"}, "method": {"name": "r²SCAN supercell at one k-point, searched from several starting structures in PBEsol, corrected for its size, and set against HSE06's band edges, with the 4f electrons of Dy held in the core, as many as Dy³⁺ has", "program": "VASP 6.6.1, with our DFT code for the band edges and the permittivity, and pydefect 0.10.1 for the correction", "known_error": "This sort of defect wasn't checked systematically, but donors' levels deeper than 0.1 eV were 0.4 eV from measured ones on average, and anion vacancies' 0.6 eV; any level at which the 4f shell of Dy gains or loses an electron is missing, and so is any charge that needs one; formation energies were 0.5 eV off for Schottky and Frenkel pairs, nearly all in halides, and a like calculation of neutral oxygen vacancies was 0.8 eV off."}, "notes": ["Charges from +2 to −2 were calculated, in a supercell of 144 atoms whose images lie 10.3 Å apart. There, at one mean-value k-point, away from Γ, VASP relaxed 17 defect structures with PBEsol, and then, with r²SCAN, the best at each charge that the defect held. A relaxation stops, often at its first step in the second functional, once it is predicted to gain under 4 meV more in the first or 8 meV in the second, and that gain is counted. One that runs out of steps may have up to 50 meV left. The size correction (after Kumagai and Oba) uses a static permittivity of 11.8 to 16.1 by axis.", "The 4f electrons of Dy are held in the core, so any band edge, level or trapping that they would bring is left out.", "O₂ is taken as no richer than at 1000 K and 1 bar, and all else is at 0 K.", "An electron that might trap itself beside it wasn't sought. Only the nearest neighbours are listed, so longer bonds may be left out. In such a compound of Mo and Tl, HSE06's gap may be too wide as well as too narrow, and the levels' depths err with it. The edges' error also passes into the formation energies of charged states, and of those with a shallow or localised carrier.", "The remaining notes are on the crystal's structure and ground state.", "Nd is calculated as trivalent, with its 4f electrons held in the core, so their moment and levels are left out. Its PAW file is pslibrary's, regenerated with an added f projector that was set by agreement with VASP.", "The gap in r²SCAN is usually too narrow, but the 4f levels that are left out, above all Pr's and Tb's, can really lie inside a wide gap, and make the real one narrower still.", "The ground state's values with spin–orbit coupling are our DFT code's without it, plus the changes that VASP finds in r²SCAN, since our DFT code can't add it with our PAW files that hold 4f electrons in the core."], "caution": "Some of these results are doubtful; see the notes after them.", "structure": {"cell": {"a": 5.331, "b": 12.956, "c": 19.656, "beta": 93.43}, "sites": [["Li", "4e", 0, 0.1848, 0.25], ["Tl", "4e", 0, 0.4649, 0.25], ["Nd", "8f", -0.0001, 0.3536, 0.0337], ["Mo", "8f", 0.0127, 0.2474, 0.6495], ["Mo", "8f", 0.0168, 0.0621, 0.0929], ["O", "8f", 0.1024, 0.0936, 0.3298], ["O", "8f", 0.1263, 0.3635, 0.8296], ["O", "8f", 0.1509, 0.1658, 0.0431], ["O", "8f", 0.1704, 0.2611, 0.5694], ["O", "8f", 0.2222, 0.044, 0.6022], ["O", "8f", 0.231, 0.2119, 0.715], ["O", "8f", 0.235, 0.1561, 0.8651], ["O", "8f", 0.2452, 0.4802, 0.5401]], "relaxed_in": "r²SCAN", "starting_structure": "a calculated one from the Materials Project"}, "values": {"host_band_gap_eV": 3.81, "stable_charges": [0], "transition_levels": [], "formation_energy_with_fermi_level_at_valence_band_top_eV": {"0": 0.17}, "formation_energy_with_fermi_level_in_mid_gap_eV": 0.17, "growth_for_these_energies": {"favours_the_defect": "most", "chemical_potentials_from_elements_at_0_K_eV": {"Dy": -9.26, "Nd": -8.94}, "in_equilibrium_with": ["solid Li₂MoO₄ from the Materials Project", "solid Nd₂Mo₃O₁₂ from the Materials Project", "solid TlDyMo₂O₈ from the Materials Project"]}}, "ground_state": {"method": "r²SCAN", "program": "our DFT code", "energy_above_hull_meV_per_atom": 0, "magnetic_order_without_4f_moments": "none"}, "notes_on_the_results": {"notes": ["Aligned by the mean electrostatic potential, HSE06's valence-band top lies 0.39 eV below r²SCAN's, and its conduction-band bottom 0.38 eV above r²SCAN's, whose gap is 3.05 eV with the supercell's settings. These values leave out spin–orbit coupling, which hardly changes the ground state's gap. The 4f electrons of Nd are held in the core, so any band edge, level or trapping that they would bring is left out. Unless it is said below, a deep level stays put while those edges move, so its depth changes by that edge's shift.", "At a charge of 0, it has 8 O at 2.28 to 2.53 Å, where Nd had 8 O at 2.37 to 2.57 Å. At a charge of +1 the defect has the localised hole. 46% of its orbital is on one Tl, with 14% in all on two O nearby. The Tl's 4 bonds to O, of 2.75 to 2.78 Å, change by between −0.29 and +0.01 Å. The Tl moves 0.37 Å relative to those neighbours.", "The following capture's numbers are only for information, and aren't settled, since the energy of one of its two charges isn't. At a charge of +1 the defect can capture an electron from the conduction-band bottom, which frees 3.11 eV. The atoms then move, by 8.5 amu^½ Å in mass-weighted distance, and give 0.93 eV to phonons, so the emission peaks at 2.19 eV. Of that relaxation, 0.16 eV is the correction for the cell's size, mostly for the ions' polarisation beyond it. The motion and its forces are only those within the cell. By the forces that set off that motion, the phonons' mean energy is 59 meV, and so the Huang–Rhys factor is 16. That makes the band 0.55 eV wide at half its height in the cold, and 0.61 eV at 300 K. The two states' parabolas cross 1.3 eV up, which is the classical barrier to capture without light. Any error in HSE06's gap passes into these energies.", "A hole traps itself beside it by 0.70 eV, and in the perfect crystal by 0.63 eV, so the defect hardly binds it, and the energy and levels at a charge of +1 aren't counted.", "These numbers aren't settled, and are only for information. With the Fermi level at the valence-band top, the formation energy came out at −0.53 eV at a charge of +1. A localised carrier's energy is from an orbital of the distorted cell without it, and moves with its band edge from r²SCAN to HSE06. Counted from the valence-band top, the runs put the level (+1/0) at 0.70 eV."]}, "run_times": {"this_property": ["Our DFT code, r²SCAN single point, 2 runs (48 atoms): 14 s (20 k-points) and 26 s (75 k-points) on 16 vCPUs (Intel Xeon).", "Our DFT code, HSE06 single point with band energies (48 atoms, 12 k-points, bands at 2 k-points): 4.5 min on 32 vCPUs (Intel Xeon).", "Our DFT code, r²SCAN single point with band energies (48 atoms, 45 k-points, bands at 4 k-points): 31 s on 16 vCPUs (Intel Xeon).", "Our DFT code, r²SCAN DFPT Γ-point phonons, permittivity and Born charges with their ground state (48 atoms, 20 k-points, 72-point k-mesh for the field's response in a reduced basis): 1.8 h on 16 vCPUs (Intel Xeon).", "pydefect, finite-size charge corrections, 20 runs: 2 to 6 s each on 4 vCPUs, summing to 63 s.", "Its runs, timed or not, include those on the perfect crystal, and any on an element, but not those behind its hull of competing phases."]}}